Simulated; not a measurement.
{"material": "amorphous LaYO₃ on 4H-SiC", "family": "amorphous insulators on GaN and silicon carbide", "design": {"channel": "4H-SiC", "host": "Y", "guest": "La", "share": 0.5, "nitrogen": 0}, "what": "one periodic stack of partly crystallised LaYO₃ and 4H-SiC(0001), with two interfaces", "formula": "La18Y18C120H24O66Si120", "method": "Quenched from the melt with the learned potential PET-MAD, and partly relaxed in r²SCAN with the channel's inner planes held. The barriers use this stack's line-up, HSE06 edges for the channel, and dielectric-dependent PBE0 edges for the vibrating glass. The channel is two mirrored halves, whose backs are capped with hydrogen and face each other across a gap.", "check_against_measurements": {"summary": "Barriers for holes were compared with 18 photoemission values from three groups, mostly of simple oxides on GaN. A change of insulator within one group's values was 0.63 eV off, against 1.03 eV for predicting no change, but among the metal oxides alone it was hardly better than predicting no change. Barriers for electrons failed the same check (1.6 eV off, no better than no change), and oxynitrides, the interface's own dipole and the other properties are unchecked.", "properties": {"barrier for holes": {"bar": "missed, with an error in a change of 0.63 eV, where 0.5 was allowed and predicting no change gives 1.03", "least_change_taken_as_resolved": "0.65 eV"}}, "failed": {"barrier for electrons": "an error in a change of 1.63 eV, against a bar of 0.50 and 1.60 for predicting no change"}}, "known_limit": "Against 12 measured cases on GaN and SiC, ten of this method's conduction edges were within about 0.8 eV, as often high as low. MgO's was about 3 eV too low, and that of an oxide of Al and Ti 1.5 eV too high. So a change in the barrier for electrons between insulators was no better than predicting none.", "caveats": ["By our own rule, a cell is partly crystallised if its cations' strongest Bragg peak is over half a perfect crystal's. Glassy ones have 0.15 to 0.4 of it, and some lie between.", "The hybrid's gaps of these glasses can miss those of real films by about 2 eV either way. Silica's is 9.9 eV against a measured 8.9 (Afanas'ev and Stesmans, 2000), and MgO's barriers on GaN are 2.3 eV for holes and 0.1 for electrons, against a measured 1.2 and 2.8 (Supardan and colleagues, 2019)."], "caution": "Some of these results are doubtful; see the notes after them.", "quench_ps": 13.8, "partly_crystallised": true, "strongest_bragg_peak_of_the_cations": 0.613, "barriers_ev": {"electrons": -0.808, "holes": 3.057}, "r2scan_gap_at_one_k_point_ev": 1.392, "largest_force_left_ev_angstrom": 0.469, "structure_from_learned_potential": {"lattice_angstrom": [[9.228, 5.328, 0.0], [-9.228, 5.328, 0.0], [0.0, 0.0, 45.988]], "sites_fractional": [["Si", 0.0086, 0.4969, 0.5953], ["Si", 0.1645, 0.8276, 0.5969], ["Si", 0.0, 0.997, 0.5958], ["Si", 0.1591, 0.3222, 0.5957], ["Si", 0.3357, 0.6684, 0.5955], ["Si", 0.335, 0.1644, 0.5978], ["Si", 0.4926, 0.495, 0.597], ["Si", 0.6681, 0.836, 0.5977], ["Si", 0.4973, 0.9984, 0.5972], ["Si", 0.6705, 0.3382, 0.5969], ["Si", 0.8313, 0.6655, 0.5963], ["Si", 0.8276, 0.1687, 0.5952], ["C", 0.1692, 0.6667, 0.5818], ["C", 0.3308, 0.9966, 0.5832], ["C", 0.168, 0.162, 0.5824], ["C", 0.3274, 0.4956, 0.5829], ["C", 0.5026, 0.835, 0.5827], ["C", 0.4999, 0.3324, 0.5834], ["C", 0.663, 0.6649, 0.5834], ["C", 0.8336, 0.001, 0.583], ["C", 0.6612, 0.1668, 0.5824], ["C", 0.8389, 0.5014, 0.583], ["C", 0.9988, 0.8304, 0.5826], ["C", 0.9979, 0.3285, 0.5811], ["Si", 0.1671, 0.667, 0.541], ["Si", 0.3328, 0.9995, 0.5418], ["Si", 0.1672, 0.1658, 0.5414], ["Si", 0.3322, 0.4991, 0.5416], ["Si", 0.5008, 0.834, 0.5415], ["Si", 0.4998, 0.333, 0.5418], ["Si", 0.6657, 0.6664, 0.5419], ["Si", 0.8332, 1.0, 0.5416], ["Si", 0.6651, 0.1666, 0.5414], ["Si", 0.8343, 0.5002, 0.5416], ["Si", 0.9999, 0.8328, 0.5414], ["Si", 0.9996, 0.3325, 0.5407], ["C", 0.1667, 0.5, 0.5276], ["C", 0.3333, 0.8333, 0.5276], ["C", 0.1667, 1.0, 0.5276], ["C", 0.3333, 0.3333, 0.5276], ["C", 0.5, 0.6667, 0.5276], ["C", 0.5, 0.1667, 0.5276], ["C", 0.6667, 0.5, 0.5276], ["C", 0.8333, 0.8333, 0.5276], ["C", 0.6667, 1.0, 0.5276], ["C", 0.8333, 0.3333, 0.5276], ["C", 0.0, 0.6667, 0.5276], ["C", 0.0, 0.1667, 0.5276], ["Si", 0.1667, 0.5, 0.4864], ["Si", 0.3333, 0.8333, 0.4864], ["Si", 0.1667, 1.0, 0.4864], ["Si", 0.3333, 0.3333, 0.4864], ["Si", 0.5, 0.6667, 0.4864], ["Si", 0.5, 0.1667, 0.4864], ["Si", 0.6667, 0.5, 0.4864], ["Si", 0.8333, 0.8333, 0.4864], ["Si", 0.6667, 1.0, 0.4864], ["Si", 0.8333, 0.3333, 0.4864], ["Si", 0.0, 0.6667, 0.4864], ["Si", 0.0, 0.1667, 0.4864], ["C", 0.1667, 0.6667, 0.4727], ["C", 0.3333, 0.0, 0.4727], ["C", 0.1667, 0.1667, 0.4727], ["C", 0.3333, 0.5, 0.4727], ["C", 0.5, 0.8333, 0.4727], ["C", 0.5, 0.3333, 0.4727], ["C", 0.6667, 0.6667, 0.4727], ["C", 0.8333, 0.0, 0.4727], ["C", 0.6667, 0.1667, 0.4727], ["C", 0.8333, 0.5, 0.4727], ["C", 0.0, 0.8333, 0.4727], ["C", 0.0, 0.3333, 0.4727], ["Si", 0.1667, 0.6667, 0.4316], ["Si", 0.3333, 0.0, 0.4316], ["Si", 0.1667, 0.1667, 0.4316], ["Si", 0.3333, 0.5, 0.4316], ["Si", 0.5, 0.8333, 0.4316], ["Si", 0.5, 0.3333, 0.4316], ["Si", 0.6667, 0.6667, 0.4316], ["Si", 0.8333, 0.0, 0.4316], ["Si", 0.6667, 0.1667, 0.4316], ["Si", 0.8333, 0.5, 0.4316], ["Si", 0.0, 0.8333, 0.4316], ["Si", 0.0, 0.3333, 0.4316], ["C", 1.0, 0.5, 0.4181], ["C", 0.1667, 0.8333, 0.4181], ["C", 0.0, 0.0, 0.4181], ["C", 0.1667, 0.3333, 0.4181], ["C", 0.3333, 0.6667, 0.4181], ["C", 0.3333, 0.1667, 0.4181], ["C", 0.5, 0.5, 0.4181], ["C", 0.6667, 0.8333, 0.4181], ["C", 0.5, 1.0, 0.4181], ["C", 0.6667, 0.3333, 0.4181], ["C", 0.8333, 0.6667, 0.4181], ["C", 0.8333, 0.1667, 0.4181], ["Si", 1.0, 0.5, 0.3769], ["Si", 0.1667, 0.8333, 0.3769], ["Si", 0.0, 0.0, 0.3769], ["Si", 0.1667, 0.3333, 0.3769], ["Si", 0.3333, 0.6667, 0.3769], ["Si", 0.3333, 0.1667, 0.3769], ["Si", 0.5, 0.5, 0.3769], ["Si", 0.6667, 0.8333, 0.3769], ["Si", 0.5, 1.0, 0.3769], ["Si", 0.6667, 0.3333, 0.3769], ["Si", 0.8333, 0.6667, 0.3769], ["Si", 0.8333, 0.1667, 0.3769], ["C", 0.1667, 0.6667, 0.3632], ["C", 0.3333, 0.0, 0.3632], ["C", 0.1667, 0.1667, 0.3632], ["C", 0.3333, 0.5, 0.3632], ["C", 0.5, 0.8333, 0.3632], ["C", 0.5, 0.3333, 0.3632], ["C", 0.6667, 0.6667, 0.3632], ["C", 0.8333, 0.0, 0.3632], ["C", 0.6667, 0.1667, 0.3632], ["C", 0.8333, 0.5, 0.3632], ["C", 0.0, 0.8333, 0.3632], ["C", 0.0, 0.3333, 0.3632], ["H", 0.1667, 0.6667, 0.3399], ["H", 0.3333, 0.0, 0.3399], ["H", 0.1667, 0.1667, 0.3399], ["H", 0.3333, 0.5, 0.3399], ["H", 0.5, 0.8333, 0.3399], ["H", 0.5, 0.3333, 0.3399], ["H", 0.6667, 0.6667, 0.3399], ["H", 0.8333, 0.0, 0.3399], ["H", 0.6667, 0.1667, 0.3399], ["H", 0.8333, 0.5, 0.3399], ["H", 0.0, 0.8333, 0.3399], ["H", 0.0, 0.3333, 0.3399], ["Si", 0.0044, 0.5067, 0.0001], ["Si", 0.1695, 0.8359, 0.0007], ["Si", 0.9994, 0.0012, 0.0], ["Si", 0.1683, 0.3395, 0.9992], ["Si", 0.3368, 0.6731, 0.0008], ["Si", 0.3337, 0.1713, 0.9991], ["Si", 0.5005, 0.5024, 0.9994], ["Si", 0.6668, 0.8346, 0.9999], ["Si", 0.5011, 0.0044, 0.0004], ["Si", 0.6688, 0.3381, 0.9988], ["Si", 0.8342, 0.6696, 0.0001], ["Si", 0.8339, 0.1704, 0.9989], ["C", 0.1698, 0.6706, 0.0144], ["C", 0.3342, 0.0046, 0.0136], ["C", 0.1666, 0.1705, 0.0128], ["C", 0.3349, 0.5037, 0.0134], ["C", 0.5024, 0.8382, 0.0141], ["C", 0.5013, 0.3362, 0.013], ["C", 0.6669, 0.6679, 0.0136], ["C", 0.8338, 0.0031, 0.0132], ["C", 0.6684, 0.1713, 0.0131], ["C", 0.8347, 0.503, 0.0133], ["C", 0.0014, 0.8356, 0.0137], ["C", 0.001, 0.3366, 0.013], ["Si", 0.1671, 0.6672, 0.0551], ["Si", 0.3335, 0.001, 0.0547], ["Si", 0.1667, 0.1675, 0.0543], ["Si", 0.3335, 0.5004, 0.0546], ["Si", 0.5005, 0.8343, 0.0549], ["Si", 0.5004, 0.3338, 0.0543], ["Si", 0.6666, 0.6666, 0.0546], ["Si", 0.8334, 0.0007, 0.0544], ["Si", 0.6671, 0.1677, 0.0544], ["Si", 0.8332, 0.5002, 0.0545], ["Si", 0.0001, 0.8336, 0.0547], ["Si", 0.0001, 0.3336, 0.0544], ["C", 0.1667, 0.5, 0.0683], ["C", 0.3333, 0.8333, 0.0683], ["C", 0.1667, 1.0, 0.0683], ["C", 0.3333, 0.3333, 0.0683], ["C", 0.5, 0.6667, 0.0683], ["C", 0.5, 0.1667, 0.0683], ["C", 0.6667, 0.5, 0.0683], ["C", 0.8333, 0.8333, 0.0683], ["C", 0.6667, 1.0, 0.0683], ["C", 0.8333, 0.3333, 0.0683], ["C", 0.0, 0.6667, 0.0683], ["C", 0.0, 0.1667, 0.0683], ["Si", 0.1667, 0.5, 0.1095], ["Si", 0.3333, 0.8333, 0.1095], ["Si", 0.1667, 1.0, 0.1095], ["Si", 0.3333, 0.3333, 0.1095], ["Si", 0.5, 0.6667, 0.1095], ["Si", 0.5, 0.1667, 0.1095], ["Si", 0.6667, 0.5, 0.1095], ["Si", 0.8333, 0.8333, 0.1095], ["Si", 0.6667, 1.0, 0.1095], ["Si", 0.8333, 0.3333, 0.1095], ["Si", 0.0, 0.6667, 0.1095], ["Si", 0.0, 0.1667, 0.1095], ["C", 0.1667, 0.6667, 0.1232], ["C", 0.3333, 0.0, 0.1232], ["C", 0.1667, 0.1667, 0.1232], ["C", 0.3333, 0.5, 0.1232], ["C", 0.5, 0.8333, 0.1232], ["C", 0.5, 0.3333, 0.1232], ["C", 0.6667, 0.6667, 0.1232], ["C", 0.8333, 0.0, 0.1232], ["C", 0.6667, 0.1667, 0.1232], ["C", 0.8333, 0.5, 0.1232], ["C", 0.0, 0.8333, 0.1232], ["C", 0.0, 0.3333, 0.1232], ["Si", 0.1667, 0.6667, 0.1643], ["Si", 0.3333, 0.0, 0.1643], ["Si", 0.1667, 0.1667, 0.1643], ["Si", 0.3333, 0.5, 0.1643], ["Si", 0.5, 0.8333, 0.1643], ["Si", 0.5, 0.3333, 0.1643], ["Si", 0.6667, 0.6667, 0.1643], ["Si", 0.8333, 0.0, 0.1643], ["Si", 0.6667, 0.1667, 0.1643], ["Si", 0.8333, 0.5, 0.1643], ["Si", 0.0, 0.8333, 0.1643], ["Si", 0.0, 0.3333, 0.1643], ["C", 1.0, 0.5, 0.1778], ["C", 0.1667, 0.8333, 0.1778], ["C", 0.0, 0.0, 0.1778], ["C", 0.1667, 0.3333, 0.1778], ["C", 0.3333, 0.6667, 0.1778], ["C", 0.3333, 0.1667, 0.1778], ["C", 0.5, 0.5, 0.1778], ["C", 0.6667, 0.8333, 0.1778], ["C", 0.5, 1.0, 0.1778], ["C", 0.6667, 0.3333, 0.1778], ["C", 0.8333, 0.6667, 0.1778], ["C", 0.8333, 0.1667, 0.1778], ["Si", 1.0, 0.5, 0.219], ["Si", 0.1667, 0.8333, 0.219], ["Si", 0.0, 0.0, 0.219], ["Si", 0.1667, 0.3333, 0.219], ["Si", 0.3333, 0.6667, 0.219], ["Si", 0.3333, 0.1667, 0.219], ["Si", 0.5, 0.5, 0.219], ["Si", 0.6667, 0.8333, 0.219], ["Si", 0.5, 1.0, 0.219], ["Si", 0.6667, 0.3333, 0.219], ["Si", 0.8333, 0.6667, 0.219], ["Si", 0.8333, 0.1667, 0.219], ["C", 0.1667, 0.6667, 0.2327], ["C", 0.3333, 0.0, 0.2327], ["C", 0.1667, 0.1667, 0.2327], ["C", 0.3333, 0.5, 0.2327], ["C", 0.5, 0.8333, 0.2327], ["C", 0.5, 0.3333, 0.2327], ["C", 0.6667, 0.6667, 0.2327], ["C", 0.8333, 0.0, 0.2327], ["C", 0.6667, 0.1667, 0.2327], ["C", 0.8333, 0.5, 0.2327], ["C", 0.0, 0.8333, 0.2327], ["C", 0.0, 0.3333, 0.2327], ["H", 0.1667, 0.6667, 0.256], ["H", 0.3333, 0.0, 0.256], ["H", 0.1667, 0.1667, 0.256], ["H", 0.3333, 0.5, 0.256], ["H", 0.5, 0.8333, 0.256], ["H", 0.5, 0.3333, 0.256], ["H", 0.6667, 0.6667, 0.256], ["H", 0.8333, 0.0, 0.256], ["H", 0.6667, 0.1667, 0.256], ["H", 0.8333, 0.5, 0.256], ["H", 0.0, 0.8333, 0.256], ["H", 0.0, 0.3333, 0.256], ["Y", 0.581, 0.9822, 0.7367], ["O", 0.6018, 0.9928, 0.6911], ["O", 0.6523, 0.2027, 0.7521], ["O", 0.1575, 0.8165, 0.6328], ["Y", 0.671, 0.5474, 0.9304], ["O", 0.3966, 0.3594, 0.8323], ["O", 0.4762, 0.4893, 0.6326], ["Y", 0.7106, 0.4196, 0.7311], ["O", 0.6694, 0.343, 0.9627], ["O", 0.8157, 0.1797, 0.6302], ["O", 0.7828, 0.9916, 0.8553], ["O", 0.9508, 0.9564, 0.9064], ["Y", 0.2511, 0.1089, 0.7302], ["O", 0.0792, 0.1461, 0.8328], ["La", 0.1459, 0.6547, 0.8623], ["O", 0.2453, 0.6427, 0.9063], ["La", 0.8646, 0.8303, 0.7287], ["O", 0.2063, 0.2839, 0.7453], ["O", 0.289, 0.352, 0.8944], ["O", 0.0529, 0.0194, 0.6989], ["La", 0.7527, 0.9841, 0.9283], ["O", 0.1738, 0.8321, 0.9651], ["O", 0.1217, 0.6911, 0.7979], ["Y", 0.3454, 0.5329, 0.9337], ["O", 0.5435, 0.9957, 0.9081], ["O", 0.2805, 0.109, 0.7844], ["Y", 0.0112, 0.8261, 0.9348], ["O", 0.8781, 0.6607, 0.9029], ["O", 0.3426, 0.6775, 0.6311], ["La", 0.7082, 0.3968, 0.8581], ["O", 0.6648, 0.8312, 0.9648], ["La", 0.9663, 0.2726, 0.7323], ["O", 0.793, 0.0026, 0.7466], ["Y", 0.221, 0.3022, 0.7965], ["O", 0.6848, 0.3564, 0.6324], ["O", 0.1711, 0.6548, 0.6875], ["Y", 0.6376, 0.6549, 0.6581], ["O", 0.324, 0.9961, 0.6945], ["La", 0.8933, 0.3829, 0.9284], ["O", 0.4048, 0.7249, 0.8482], ["Y", 0.9523, 0.4435, 0.7974], ["O", 0.0857, 0.8642, 0.7472], ["Y", 0.1503, 0.706, 0.7318], ["O", 0.4921, 0.1499, 0.8473], ["La", 0.8226, 0.0428, 0.8007], ["O", 0.7869, 0.6465, 0.6944], ["O", 0.9352, 0.4443, 0.8749], ["Y", 0.1704, 0.9866, 0.6597], ["O", 0.3437, 0.6841, 0.9652], ["O", 0.5564, 0.9616, 0.7988], ["La", 0.9182, 0.111, 0.6613], ["O", 0.7293, 0.4348, 0.8017], ["O", 0.4001, 0.5316, 0.7827], ["Y", 0.0939, 0.8847, 0.7972], ["O", 0.8322, 0.1736, 0.9631], ["O", 0.5454, 0.6293, 0.9067], ["O", 0.37, 0.776, 0.7462], ["O", 0.013, 0.5176, 0.965], ["La", 0.3534, 0.7133, 0.7967], ["La", 0.5618, 0.1884, 0.6674], ["La", 0.1395, 0.1727, 0.929], ["O", 0.0706, 0.3208, 0.6891], ["O", 0.6666, 0.5977, 0.7491], ["O", 0.2615, 0.0006, 0.9127], ["O", 0.6268, 0.3485, 0.9054], ["O", 0.3383, 0.1571, 0.6338], ["O", 0.4901, 0.9946, 0.6331], ["La", 0.4201, 0.5, 0.73], ["O", 0.4977, 0.5032, 0.9636], ["La", 0.6441, 0.5954, 0.7989], ["La", 0.5633, 0.9767, 0.8577], ["O", 0.6681, 0.6035, 0.8505], ["O", 0.1389, 0.297, 0.6311], ["La", 0.9155, 0.5503, 0.6624], ["O", 0.9508, 0.221, 0.9066], ["Y", 0.4381, 0.5385, 0.8643], ["O", 0.7762, 0.3503, 0.6936], ["O", 0.4428, 0.6277, 0.6858], ["La", 0.8764, 0.8298, 0.8632], ["La", 0.5341, 0.181, 0.7961], ["O", 0.497, 0.0071, 0.9647], ["O", 0.6754, 0.8431, 0.6337], ["Y", 0.3995, 0.8254, 0.6682], ["Y", 0.4896, 0.1648, 0.9336], ["O", 0.9961, 0.2714, 0.7829], ["O", 0.3341, 0.1777, 0.9634], ["O", 0.0033, 0.9942, 0.6318], ["O", 0.472, 0.3138, 0.7198], ["O", 0.798, 0.2409, 0.8288], ["O", 0.8238, 0.6648, 0.632], ["O", 0.9635, 0.4928, 0.7479], ["Y", 0.9746, 0.2595, 0.8587], ["Y", 0.3345, 0.8374, 0.9337], ["O", 0.1316, 0.4647, 0.831], ["O", 0.1152, 0.8779, 0.8461], ["O", 0.9957, 0.9937, 0.9643], ["O", 0.8357, 0.673, 0.9643], ["Y", 0.2233, 0.4836, 0.6587], ["La", 0.2714, 0.1374, 0.8601], ["O", 0.8656, 0.8352, 0.8004], ["O", 0.0371, 0.493, 0.6303], ["O", 0.1761, 0.3511, 0.9631]]}, "structure_after_r2scan": {"lattice_angstrom": [[9.228, 5.328, 0.0], [-9.228, 5.328, 0.0], [0.0, 0.0, 45.988]], "sites_fractional": [["Si", 0.0054, 0.4989, 0.5957], ["Si", 0.1658, 0.8323, 0.597], ["Si", 0.997, 0.0009, 0.5956], ["Si", 0.1646, 0.3286, 0.5958], ["Si", 0.3349, 0.6655, 0.5964], ["Si", 0.3338, 0.1663, 0.5969], ["Si", 0.4961, 0.495, 0.5957], ["Si", 0.6668, 0.837, 0.5957], ["Si", 0.4985, 0.0012, 0.5965], ["Si", 0.6696, 0.3376, 0.596], ["Si", 0.8287, 0.6682, 0.5961], ["Si", 0.8313, 0.1713, 0.5943], ["C", 0.1691, 0.6682, 0.5828], ["C", 0.3314, 0.9989, 0.5829], ["C", 0.1671, 0.1643, 0.5824], ["C", 0.3312, 0.4983, 0.5824], ["C", 0.4993, 0.8345, 0.5828], ["C", 0.4999, 0.3315, 0.5824], ["C", 0.6631, 0.6669, 0.5823], ["C", 0.8326, 0.0027, 0.582], ["C", 0.6634, 0.1678, 0.5821], ["C", 0.8372, 0.5033, 0.583], ["C", 0.999, 0.8337, 0.5832], ["C", 0.0005, 0.333, 0.5814], ["Si", 0.1673, 0.6672, 0.5415], ["Si", 0.3328, 0.9998, 0.5416], ["Si", 0.167, 0.1661, 0.5413], ["Si", 0.3328, 0.4998, 0.5414], ["Si", 0.4996, 0.8334, 0.5415], ["Si", 0.4997, 0.3324, 0.5414], ["Si", 0.6657, 0.6666, 0.5413], ["Si", 0.8332, 0.0004, 0.541], ["Si", 0.6655, 0.1667, 0.5411], ["Si", 0.8342, 0.5006, 0.5415], ["Si", 0.0002, 0.8334, 0.5416], ["Si", 0.0003, 0.3334, 0.5409], ["C", 0.1667, 0.5, 0.5276], ["C", 0.3333, 0.8333, 0.5276], ["C", 0.1667, 1.0, 0.5276], ["C", 0.3333, 0.3333, 0.5276], ["C", 0.5, 0.6667, 0.5276], ["C", 0.5, 0.1667, 0.5276], ["C", 0.6667, 0.5, 0.5276], ["C", 0.8333, 0.8333, 0.5276], ["C", 0.6667, 1.0, 0.5276], ["C", 0.8333, 0.3333, 0.5276], ["C", 0.0, 0.6667, 0.5276], ["C", 0.0, 0.1667, 0.5276], ["Si", 0.1667, 0.5, 0.4864], ["Si", 0.3333, 0.8333, 0.4864], ["Si", 0.1667, 1.0, 0.4864], ["Si", 0.3333, 0.3333, 0.4864], ["Si", 0.5, 0.6667, 0.4864], ["Si", 0.5, 0.1667, 0.4864], ["Si", 0.6667, 0.5, 0.4864], ["Si", 0.8333, 0.8333, 0.4864], ["Si", 0.6667, 1.0, 0.4864], ["Si", 0.8333, 0.3333, 0.4864], ["Si", 0.0, 0.6667, 0.4864], ["Si", 0.0, 0.1667, 0.4864], ["C", 0.1667, 0.6667, 0.4727], ["C", 0.3333, 0.0, 0.4727], ["C", 0.1667, 0.1667, 0.4727], ["C", 0.3333, 0.5, 0.4727], ["C", 0.5, 0.8333, 0.4727], ["C", 0.5, 0.3333, 0.4727], ["C", 0.6667, 0.6667, 0.4727], ["C", 0.8333, 0.0, 0.4727], ["C", 0.6667, 0.1667, 0.4727], ["C", 0.8333, 0.5, 0.4727], ["C", 0.0, 0.8333, 0.4727], ["C", 0.0, 0.3333, 0.4727], ["Si", 0.1667, 0.6667, 0.4316], ["Si", 0.3333, 0.0, 0.4316], ["Si", 0.1667, 0.1667, 0.4316], ["Si", 0.3333, 0.5, 0.4316], ["Si", 0.5, 0.8333, 0.4316], ["Si", 0.5, 0.3333, 0.4316], ["Si", 0.6667, 0.6667, 0.4316], ["Si", 0.8333, 0.0, 0.4316], ["Si", 0.6667, 0.1667, 0.4316], ["Si", 0.8333, 0.5, 0.4316], ["Si", 0.0, 0.8333, 0.4316], ["Si", 0.0, 0.3333, 0.4316], ["C", 1.0, 0.5, 0.4181], ["C", 0.1667, 0.8333, 0.4181], ["C", 0.0, 0.0, 0.4181], ["C", 0.1667, 0.3333, 0.4181], ["C", 0.3333, 0.6667, 0.4181], ["C", 0.3333, 0.1667, 0.4181], ["C", 0.5, 0.5, 0.4181], ["C", 0.6667, 0.8333, 0.4181], ["C", 0.5, 1.0, 0.4181], ["C", 0.6667, 0.3333, 0.4181], ["C", 0.8333, 0.6667, 0.4181], ["C", 0.8333, 0.1667, 0.4181], ["Si", 1.0, 0.5, 0.3769], ["Si", 0.1667, 0.8333, 0.3769], ["Si", 0.0, 0.0, 0.3769], ["Si", 0.1667, 0.3333, 0.3769], ["Si", 0.3333, 0.6667, 0.3769], ["Si", 0.3333, 0.1667, 0.3769], ["Si", 0.5, 0.5, 0.3769], ["Si", 0.6667, 0.8333, 0.3769], ["Si", 0.5, 1.0, 0.3769], ["Si", 0.6667, 0.3333, 0.3769], ["Si", 0.8333, 0.6667, 0.3769], ["Si", 0.8333, 0.1667, 0.3769], ["C", 0.1667, 0.6667, 0.3632], ["C", 0.3333, 0.0, 0.3632], ["C", 0.1667, 0.1667, 0.3632], ["C", 0.3333, 0.5, 0.3632], ["C", 0.5, 0.8333, 0.3632], ["C", 0.5, 0.3333, 0.3632], ["C", 0.6667, 0.6667, 0.3632], ["C", 0.8333, 0.0, 0.3632], ["C", 0.6667, 0.1667, 0.3632], ["C", 0.8333, 0.5, 0.3632], ["C", 0.0, 0.8333, 0.3632], ["C", 0.0, 0.3333, 0.3632], ["H", 0.1667, 0.6667, 0.3399], ["H", 0.3333, 0.0, 0.3399], ["H", 0.1667, 0.1667, 0.3399], ["H", 0.3333, 0.5, 0.3399], ["H", 0.5, 0.8333, 0.3399], ["H", 0.5, 0.3333, 0.3399], ["H", 0.6667, 0.6667, 0.3399], ["H", 0.8333, 0.0, 0.3399], ["H", 0.6667, 0.1667, 0.3399], ["H", 0.8333, 0.5, 0.3399], ["H", 0.0, 0.8333, 0.3399], ["H", 0.0, 0.3333, 0.3399], ["Si", 0.0034, 0.5051, 0.9998], ["Si", 0.171, 0.8343, 0.0012], ["Si", 0.9976, 0.9982, 0.9999], ["Si", 0.1683, 0.3375, 0.9986], ["Si", 0.3359, 0.6691, 0.001], ["Si", 0.3351, 0.1686, 0.9995], ["Si", 0.5011, 0.5002, 0.9997], ["Si", 0.6646, 0.8315, 0.0002], ["Si", 0.5008, 0.0008, 0.0013], ["Si", 0.6693, 0.3361, 0.9993], ["Si", 0.8324, 0.667, 0.0008], ["Si", 0.8329, 0.1679, 0.9988], ["C", 0.1692, 0.6679, 0.0143], ["C", 0.3346, 0.0027, 0.0141], ["C", 0.1664, 0.1681, 0.0122], ["C", 0.3347, 0.5007, 0.0132], ["C", 0.501, 0.8347, 0.0144], ["C", 0.5017, 0.3343, 0.0132], ["C", 0.6663, 0.6663, 0.0139], ["C", 0.8328, 0.0009, 0.0131], ["C", 0.6683, 0.1691, 0.0132], ["C", 0.8346, 0.5013, 0.0135], ["C", 0.0015, 0.8337, 0.0134], ["C", 0.0009, 0.335, 0.0124], ["Si", 0.167, 0.6667, 0.055], ["Si", 0.3335, 0.0006, 0.0549], ["Si", 0.1665, 0.167, 0.0541], ["Si", 0.3334, 0.4998, 0.0545], ["Si", 0.5001, 0.8335, 0.055], ["Si", 0.5005, 0.3334, 0.0545], ["Si", 0.6662, 0.6662, 0.0548], ["Si", 0.8331, 0.0003, 0.0544], ["Si", 0.6672, 0.1674, 0.0545], ["Si", 0.8332, 0.4998, 0.0546], ["Si", 0.0002, 0.8333, 0.0547], ["Si", 0.0001, 0.3334, 0.0541], ["C", 0.1667, 0.5, 0.0683], ["C", 0.3333, 0.8333, 0.0683], ["C", 0.1667, 1.0, 0.0683], ["C", 0.3333, 0.3333, 0.0683], ["C", 0.5, 0.6667, 0.0683], ["C", 0.5, 0.1667, 0.0683], ["C", 0.6667, 0.5, 0.0683], ["C", 0.8333, 0.8333, 0.0683], ["C", 0.6667, 1.0, 0.0683], ["C", 0.8333, 0.3333, 0.0683], ["C", 0.0, 0.6667, 0.0683], ["C", 0.0, 0.1667, 0.0683], ["Si", 0.1667, 0.5, 0.1095], ["Si", 0.3333, 0.8333, 0.1095], ["Si", 0.1667, 1.0, 0.1095], ["Si", 0.3333, 0.3333, 0.1095], ["Si", 0.5, 0.6667, 0.1095], ["Si", 0.5, 0.1667, 0.1095], ["Si", 0.6667, 0.5, 0.1095], ["Si", 0.8333, 0.8333, 0.1095], ["Si", 0.6667, 1.0, 0.1095], ["Si", 0.8333, 0.3333, 0.1095], ["Si", 0.0, 0.6667, 0.1095], ["Si", 0.0, 0.1667, 0.1095], ["C", 0.1667, 0.6667, 0.1232], ["C", 0.3333, 0.0, 0.1232], ["C", 0.1667, 0.1667, 0.1232], ["C", 0.3333, 0.5, 0.1232], ["C", 0.5, 0.8333, 0.1232], ["C", 0.5, 0.3333, 0.1232], ["C", 0.6667, 0.6667, 0.1232], ["C", 0.8333, 0.0, 0.1232], ["C", 0.6667, 0.1667, 0.1232], ["C", 0.8333, 0.5, 0.1232], ["C", 0.0, 0.8333, 0.1232], ["C", 0.0, 0.3333, 0.1232], ["Si", 0.1667, 0.6667, 0.1643], ["Si", 0.3333, 0.0, 0.1643], ["Si", 0.1667, 0.1667, 0.1643], ["Si", 0.3333, 0.5, 0.1643], ["Si", 0.5, 0.8333, 0.1643], ["Si", 0.5, 0.3333, 0.1643], ["Si", 0.6667, 0.6667, 0.1643], ["Si", 0.8333, 0.0, 0.1643], ["Si", 0.6667, 0.1667, 0.1643], ["Si", 0.8333, 0.5, 0.1643], ["Si", 0.0, 0.8333, 0.1643], ["Si", 0.0, 0.3333, 0.1643], ["C", 1.0, 0.5, 0.1778], ["C", 0.1667, 0.8333, 0.1778], ["C", 0.0, 0.0, 0.1778], ["C", 0.1667, 0.3333, 0.1778], ["C", 0.3333, 0.6667, 0.1778], ["C", 0.3333, 0.1667, 0.1778], ["C", 0.5, 0.5, 0.1778], ["C", 0.6667, 0.8333, 0.1778], ["C", 0.5, 1.0, 0.1778], ["C", 0.6667, 0.3333, 0.1778], ["C", 0.8333, 0.6667, 0.1778], ["C", 0.8333, 0.1667, 0.1778], ["Si", 1.0, 0.5, 0.219], ["Si", 0.1667, 0.8333, 0.219], ["Si", 0.0, 0.0, 0.219], ["Si", 0.1667, 0.3333, 0.219], ["Si", 0.3333, 0.6667, 0.219], ["Si", 0.3333, 0.1667, 0.219], ["Si", 0.5, 0.5, 0.219], ["Si", 0.6667, 0.8333, 0.219], ["Si", 0.5, 1.0, 0.219], ["Si", 0.6667, 0.3333, 0.219], ["Si", 0.8333, 0.6667, 0.219], ["Si", 0.8333, 0.1667, 0.219], ["C", 0.1667, 0.6667, 0.2327], ["C", 0.3333, 0.0, 0.2327], ["C", 0.1667, 0.1667, 0.2327], ["C", 0.3333, 0.5, 0.2327], ["C", 0.5, 0.8333, 0.2327], ["C", 0.5, 0.3333, 0.2327], ["C", 0.6667, 0.6667, 0.2327], ["C", 0.8333, 0.0, 0.2327], ["C", 0.6667, 0.1667, 0.2327], ["C", 0.8333, 0.5, 0.2327], ["C", 0.0, 0.8333, 0.2327], ["C", 0.0, 0.3333, 0.2327], ["H", 0.1667, 0.6667, 0.256], ["H", 0.3333, 0.0, 0.256], ["H", 0.1667, 0.1667, 0.256], ["H", 0.3333, 0.5, 0.256], ["H", 0.5, 0.8333, 0.256], ["H", 0.5, 0.3333, 0.256], ["H", 0.6667, 0.6667, 0.256], ["H", 0.8333, 0.0, 0.256], ["H", 0.6667, 0.1667, 0.256], ["H", 0.8333, 0.5, 0.256], ["H", 0.0, 0.8333, 0.256], ["H", 0.0, 0.3333, 0.256], ["Y", 0.5662, 0.9168, 0.7336], ["O", 0.5805, 0.9413, 0.6883], ["O", 0.6202, 0.1231, 0.7519], ["O", 0.167, 0.8331, 0.6338], ["Y", 0.6745, 0.528, 0.9317], ["O", 0.4019, 0.3079, 0.8351], ["O", 0.4895, 0.4828, 0.6308], ["Y", 0.7059, 0.3503, 0.737], ["O", 0.6719, 0.3405, 0.9628], ["O", 0.8227, 0.1817, 0.6296], ["O", 0.7799, 0.9448, 0.8569], ["O", 0.974, 0.9424, 0.9047], ["Y", 0.253, 0.0665, 0.7317], ["O", 0.0811, 0.097, 0.8357], ["La", 0.1473, 0.6123, 0.8617], ["O", 0.2522, 0.6392, 0.9061], ["La", 0.8651, 0.7928, 0.7298], ["O", 0.2186, 0.2503, 0.7479], ["O", 0.2958, 0.346, 0.8972], ["O", 0.0537, 0.0131, 0.705], ["La", 0.7677, 0.9731, 0.9296], ["O", 0.1808, 0.8335, 0.9654], ["O", 0.1115, 0.6334, 0.798], ["Y", 0.3563, 0.5293, 0.9337], ["O", 0.5546, 0.979, 0.9096], ["O", 0.2759, 0.0544, 0.786], ["Y", 0.0092, 0.809, 0.9371], ["O", 0.8862, 0.6388, 0.9056], ["O", 0.3407, 0.6655, 0.6328], ["La", 0.6969, 0.3394, 0.8578], ["O", 0.6575, 0.8237, 0.965], ["La", 0.9878, 0.2052, 0.7329], ["O", 0.7752, 0.9428, 0.7471], ["Y", 0.223, 0.2603, 0.8007], ["O", 0.6809, 0.3507, 0.6317], ["O", 0.1441, 0.6435, 0.6881], ["Y", 0.5951, 0.6566, 0.6581], ["O", 0.3129, 0.9926, 0.6895], ["La", 0.9042, 0.3709, 0.9287], ["O", 0.4016, 0.6674, 0.8482], ["Y", 0.9487, 0.3818, 0.798], ["O", 0.091, 0.8145, 0.7473], ["Y", 0.1332, 0.6407, 0.7341], ["O", 0.4866, 0.0885, 0.8486], ["La", 0.8102, 0.9873, 0.802], ["O", 0.7587, 0.6798, 0.6901], ["O", 0.9343, 0.4086, 0.8716], ["Y", 0.1529, 0.0025, 0.659], ["O", 0.3415, 0.6743, 0.9652], ["O", 0.547, 0.9016, 0.8031], ["La", 0.8405, 0.0574, 0.6621], ["O", 0.7193, 0.3695, 0.7978], ["O", 0.4155, 0.4911, 0.7845], ["Y", 0.0916, 0.8323, 0.7975], ["O", 0.8299, 0.1692, 0.9628], ["O", 0.5598, 0.6176, 0.9056], ["O", 0.358, 0.7221, 0.7472], ["O", 0.0092, 0.5178, 0.9644], ["La", 0.3487, 0.658, 0.7973], ["La", 0.54, 0.1959, 0.6665], ["La", 0.155, 0.1631, 0.9305], ["O", 0.0189, 0.2828, 0.6883], ["O", 0.6854, 0.5459, 0.7488], ["O", 0.2806, 0.0027, 0.9122], ["O", 0.6325, 0.3309, 0.9048], ["O", 0.3334, 0.1579, 0.6332], ["O", 0.4918, 0.002, 0.6325], ["La", 0.4346, 0.4592, 0.73], ["O", 0.5017, 0.4983, 0.9637], ["La", 0.6542, 0.5465, 0.7987], ["La", 0.5546, 0.9147, 0.8612], ["O", 0.6803, 0.5567, 0.8501], ["O", 0.1576, 0.3146, 0.6307], ["La", 0.8868, 0.5496, 0.6612], ["O", 0.9555, 0.2016, 0.9069], ["Y", 0.4491, 0.4969, 0.8652], ["O", 0.7492, 0.3574, 0.6929], ["O", 0.3989, 0.5565, 0.6891], ["La", 0.8793, 0.7885, 0.8653], ["La", 0.5221, 0.1142, 0.7975], ["O", 0.496, 0.9989, 0.9657], ["O", 0.6715, 0.8479, 0.6316], ["Y", 0.3525, 0.829, 0.6635], ["Y", 0.4998, 0.1559, 0.9351], ["O", 0.9911, 0.206, 0.7847], ["O", 0.34, 0.1719, 0.9636], ["O", 0.9879, 0.0004, 0.6318], ["O", 0.4701, 0.2644, 0.7218], ["O", 0.7967, 0.1893, 0.8289], ["O", 0.8149, 0.67, 0.6316], ["O", 0.9563, 0.4205, 0.7494], ["Y", 0.9746, 0.2112, 0.8594], ["Y", 0.3396, 0.8297, 0.9348], ["O", 0.1379, 0.4062, 0.8285], ["O", 0.1187, 0.8242, 0.8467], ["O", 0.9892, 0.986, 0.9638], ["O", 0.8297, 0.6681, 0.9649], ["Y", 0.1818, 0.4652, 0.6619], ["La", 0.2684, 0.0801, 0.8625], ["O", 0.8673, 0.7898, 0.8008], ["O", 0.0235, 0.4978, 0.6313], ["O", 0.1778, 0.3479, 0.9623]]}, "definitions": "The barrier for holes is the channel's valence edge less the insulator's, and that for electrons is the insulator's conduction edge less the channel's. By our own rule, the glass's valence edge passes over one filled level for every 20 anions, which in oxides usually puts it 0.2 to 0.7 eV under the highest, and with nitrogen can put it further. Its conduction edge passes over up to as many empty levels that are spread over fewer than ten atoms.", "notes_on_the_results": {"caveats": ["Half or more of this design's stacks partly crystallised, so its mean barriers aren't those of a wholly amorphous insulator."]}, "run_times": ["r²SCAN and HSE06 on the channel's crystal (8 atoms): 8 s on 16 vCPUs (Intel Xeon).", "melt, quench and vibrations of the glass with PET-MAD, 6 runs (95 atoms): 1,310 to 1,797 s each on 4 vCPUs (AMD EPYC).", "r²SCAN relaxation of the glass in the DFT code, 6 runs (95 atoms): 314 to 618 s each on 16 vCPUs (AMD EPYC, Intel Xeon).", "levels of the glass in the DFT code, once with HSE06 and twice with dielectric-dependent PBE0, 6 runs (95 atoms): 247 to 301 s each on 16 vCPUs (AMD EPYC).", "melt and quench of the insulator on the channel with PET-MAD, 10 runs (270 atoms): 1,211 to 9,970 s each on 16 vCPUs (AMD EPYC).", "r²SCAN relaxation of the stack in the DFT code, 10 runs (366 atoms): 231 to 517 s each on 16 vCPUs (AMD EPYC, Intel Xeon)."]}